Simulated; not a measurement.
{"formula": "SrCa5Sb4", "space_group": "C2/m", "property": "band gap under pressure", "method": {"name": "r²SCAN+rVV10, from cells of slightly less and more volume with the shape and atoms relaxed, at 0 K", "program": "dft", "known_error": "In our tests of r²SCAN on nine mostly stiff crystals without moments, the gap's dE/d ln V was on average 1.0 eV from the measured one and its dE/dP 7 meV per GPa, though a soft crystal's error per GPa can be many times that."}, "notes": ["The slopes leave out spin–orbit coupling, which can change them.", "The remaining notes are on the crystal's structure and ground state.", "Without spin–orbit coupling, a narrow gap in r²SCAN+rVV10 of a compound of Sb, Te, Hg or Tl can be too wide as well as too narrow."], "values": {"gap_slope_with_pressure_meV_per_GPa": -208, "gap_slope_with_log_volume_eV": 5.46, "least_direct_gap_slope_with_log_volume_eV": 3.62, "hydrostatic_bulk_modulus_GPa": 26.2}, "structure": {"cell": {"a": 17.311, "b": 5.066, "c": 7.878, "beta": 94.4}, "sites": [["Sr", "2a", 0, 0, 0], ["Ca", "2c", 0, 0, 0.5], ["Ca", "4i", 0.3303, 0, 0.9979], ["Ca", "4i", 0.3425, 0, 0.5245], ["Sb", "4i", 0.19, 0, 0.2461], ["Sb", "4i", 0.4686, 0, 0.2588]], "relaxed_in": "r²SCAN+rVV10", "starting_structure": "a calculated one from the Alexandria database"}, "ground_state": {"method": "r²SCAN+rVV10", "program": "dft", "energy_above_hull_meV_per_atom": 82, "band_gap_eV": 0.51, "band_gap_with_spin_orbit_eV": 0.49, "magnetic_order": "none"}, "notes_on_the_results": {"notes": ["With 2% less and more volume (steps of 0.02 in ln V), and the shape and atoms relaxed, the pressure changes by +0.52 and −0.53 GPa, which is a bulk modulus of 26.2 GPa. Each 1% of volume changes a by 0.90%, b by −0.11% and c by 0.26%, and the angles too.", "The r²SCAN+rVV10 gap changes by −111 meV when squeezed and by +108 meV when stretched, so dE/d ln V is 5.46 eV and dE/dP is −208.5 meV per GPa.", "The least direct gap changes by −70 meV when squeezed and by +75 meV when stretched, so its dE/d ln V is 3.62 eV and its dE/dP is −138.2 meV per GPa."]}, "run_times": {"this_property": ["r²SCAN+rVV10 relaxation in a fixed cell, 9 runs (10 atoms, 128 k-points): from 10 s (1 step) to 19 s (4 steps) on 16 vCPUs (AMD EPYC), summing to 2.4 min.", "r²SCAN+rVV10 single point with band energies, 3 runs (10 atoms, 72 k-points): from 9 s (bands at 35 k-points) to 10 s (bands at 39 k-points) on 16 vCPUs (AMD EPYC), summing to 29 s.", "Together these used 46 vCPU-minutes."]}}